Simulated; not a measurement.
{"formula": "BaCuPS4", "space_group": "I-4", "property": "effective masses", "method": {"name": "r²SCAN+rVV10 without spin–orbit coupling or phonons, as the bare bands' conductivity masses, averaged over each edge's carriers at 300 K", "program": "The DFT code and BoltzTraP2 26.3.1", "known_error": "We have no test on bands as narrow as its holes', whose masses depend strongly on the functional, and whose real carriers often hop as small polarons, while in our tests the electrons' masses of 12 semiconductors were 8% off HSE06's."}, "notes": ["A carrier's mass is the harmonic mean over directions.", "The distance to the next band is the least at one k-point, among the states within 0.1 eV of the edge.", "Coordinates of k are in the reciprocal axes of the conventional cell.", "The remaining notes are on the crystal's structure and ground state.", "r²SCAN+rVV10 puts Cu's and Ag's filled d levels too high, so such a compound's gap is typically 0.6 to 1.1 eV too narrow, and can close."], "structure": {"cell": {"a": 6.807, "c": 7.751}, "sites": [["Ba", "2a", 0, 0, 0], ["Cu", "2b", 0, 0, 0.5], ["P", "2c", 0, 0.5, 0.25], ["S", "8g", 0.1367, 0.2659, 0.3714]], "relaxed_in": "r²SCAN+rVV10", "starting_structure": "a calculated one from the Alexandria database"}, "values": {"electron_mass_mₑ": 2.0, "electron_masses_by_direction_mₑ": {"in the ab plane": 1.9, "along c": 2.2}, "electron_density_of_states_mass_mₑ": 4.9, "effective_density_of_conduction_states_at_300_K_per_cm3": 2.7e+20, "conduction_bottom_at": "near k = (0.79, 0.19, 0)", "distance_to_the_next_conduction_band_eV": 0.69, "hole_mass_mₑ": 5.5, "hole_masses_by_direction_mₑ": {"in the ab plane": 6.3, "along c": 4.3}, "hole_density_of_states_mass_mₑ": 10, "effective_density_of_valence_states_at_300_K_per_cm3": 8.5e+20, "valence_top_at": "Γ", "distance_to_the_next_valence_band_eV": 0.41}, "ground_state": {"method": "r²SCAN+rVV10", "program": "dft", "energy_above_hull_meV_per_atom": 128, "magnetic_order": "none"}, "run_times": {"this_property": ["r²SCAN+rVV10 single point with band energies, 2 runs (7 atoms, 4×4×4 k-mesh): 7 s (bands at 1 k-point) and 15 s (bands at 46 k-points) on 4 vCPUs (AMD EPYC).", "r²SCAN+rVV10 single point with band energies, 4 runs (7 atoms, 4×4×4 k-mesh): from 9 s (bands at 248 k-points) to 11 s (bands at 320 k-points) on 16 vCPUs (AMD EPYC), summing to 39 s.", "BoltzTraP2, band interpolation and Boltzmann transport (7 atoms, 4 bands, 533 irreducible k-points): 6 s on 4 vCPUs (AMD EPYC).", "Together these used 12 vCPU-minutes."]}}